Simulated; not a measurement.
{"formula": "NaRaSc(BO3)2", "space_group": "R-3", "property": "refractive index and optical absorption", "method": {"name": "r²SCAN by independent particles, moved to HSE06's gap, without excitons, local fields, phonons or spin–orbit coupling", "program": "dft", "known_error": "In our tests on 54 crystals with direct gaps over 1.2 eV, it missed the refractive index measured below the gap by 3% on average, while Abbe numbers were about a quarter too high, and absorption near the edge was often only half the measured."}, "notes": ["The remaining notes are on the crystal's structure and ground state.", "Nearly all the compounds of Ra from which the hull is built are copies of like elements' compounds, so a missing competing phase is likelier than usual.", "The gap in r²SCAN is typically 20 to 30% too narrow, by our tests."], "structure": {"cell": {"a": 5.265, "c": 36.039}, "sites": [["Na", "6c", 0, 0, 0.1282], ["Ra", "6c", 0, 0, 0.3976], ["Sc", "3a", 0, 0, 0], ["Sc", "3b", 0, 0, 0.5], ["B", "6c", 0, 0, 0.2024], ["B", "6c", 0, 0, 0.2991], ["O", "18f", 0.0322, 0.5164, 0.3684], ["O", "18f", 0.0353, 0.4692, 0.8684]], "relaxed_in": "r²SCAN", "starting_structure": "a guess, made by putting other elements into another crystal's structure, with its cell estimated from like compounds, by learned potentials and a fit to DFT's volumes"}, "values": {"refractive_index_at_long_wavelengths": 1.73, "electronic_permittivity": 3.0, "refractive_index_at_589_nm": 1.75, "refractive_index_at_589_nm_by_polarisation": {"across c": 1.77, "along c": 1.71}, "birefringence_at_long_wavelengths": 0.058, "birefringence_at_589_nm": 0.062, "abbe_number": 51, "onset_of_direct_absorption_at_1_per_μm_eV": 6.22, "onset_above_band_gap_eV": 0.87, "onset_of_direct_absorption_at_10_per_μm_eV": 6.56, "direct_absorption_at_589_nm_per_μm": 0, "efficiency_of_an_ideal_solar_cell_0.5_μm_thick_by_direct_absorption_percent": 0.0}, "ground_state": {"method": "r²SCAN", "program": "dft", "energy_above_hull_meV_per_atom": 0, "magnetic_order": "none"}, "notes_on_the_results": {"notes": ["Every transition is moved up by 1.12 eV, which makes the least direct gap 5.35 eV, as in HSE06. That is also its band gap.", "The transition across r²SCAN's least direct gap, at Γ, is forbidden or nearly so: its Kane energy 2|p|²/m is under 0.01 eV. The first transition at that point whose mean Kane energy is 1 eV or more lies 1.18 eV higher.", "Direct absorption that is under 1 per μm, but can still matter in a thick piece, begins at the least direct gap of 5.35 eV.", "Some polarisation reaches 1 per μm at 6.18 eV, and at 6.44 eV all of them do, a spread of 0.27 eV. By axis, it is first reached at 6.18 eV across c and 6.44 eV along c.", "Up to 12 eV, the mean ε₂, smoothed by 0.1 eV, has peaks of 2.9 at 7.9 eV, 3.4 at 9.2 eV, 3.4 at 10.4 eV and 2.9 at 11.6 eV.", "The onsets share the error of HSE06's gap. In our tests on crystals other than halides to which it gave 4 to 6 eV, HSE06 missed 14 measured band gaps by 0.4 eV on average, nearly always too narrow, and 28 edges of absorption by as much, either way."]}, "run_times": {"this_property": ["HSE06 single point with band energies (22 atoms, 25 k-points, bands at 3 k-points): 28 s on 32 vCPUs (Intel Xeon).", "r²SCAN single point with independent-particle optics, 2 runs (22 atoms, 64 k-points): 39 s (1 k-point for the optics, 58 empty bands) and 9.5 min (84 empty bands, k·p interpolation between the k-points) on 4 vCPUs (Intel Xeon).", "Together these used 56 vCPU-minutes."]}}